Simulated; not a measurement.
{"material": "amorphous As₁₇Ge₁₁Si₁₀Se₆₂", "family": "infrared chalcogenide glasses", "design": {"base": "Se", "second": "As", "second_percent": 17, "third": "Si", "third_percent": 10, "fourth": "Ge", "fourth_percent": 11}, "nominal_atomic_percent": {"As": 17.0, "Ge": 11.0, "Se": 62.0, "Si": 10.0}, "method": "One cell of this glass, which learned potentials quenched from the melt and DFT then relaxed. One cell's values scatter about the glass's. The melts were cooled under a load, which was chosen to bring six trial glasses near their measured densities. So fast a quench leaves more disorder than a real glass has, and the composition may really crystallise or unmix. VASP then calculated the cells in r²SCAN+rVV10 at one k-point, without spin. A cell counts as relaxed if no force is over 0.15 eV/Å. A learned potential proposes how the ions follow a strain or a field, and directions in which it slides are pinned. That can leave one cell's modulus a fifth too high. The moduli are Voigt's averages, an upper bound. Neighbours are counted within 0.4 Å of the sum of their covalent radii but not across four-membered rings, and their means are over the atoms. The mean bond length averages each kind of bond's median. The formation energy is from the elements' crystals and molecules, whose runs had their own cutoff and k-meshes, with no correction. The electrons' responses are plain r²SCAN's. The spectrum is of independent electrons on a finer mesh, with the empty bands raised by HSE06's shift. Tauc's line is fitted where α is 100,000 to 400,000 per cm. The index is at 1550 nm, from that spectrum alone. The index leaves out the defects' absorption, below the Tauc gap or under 0.25 eV in r²SCAN. A nearly gapless cell's index can be a fifth from the others'.", "check_against_measurements": {"summary": "Against measurements on chalcogenide films and glasses, this method's mean error, and its root-mean-square error in a change, were: density 3% low and 4% (32 cases, and 1 with no value); Young's modulus 14% low and 20% (32 cases); index 7% high and 11% (18 cases); dielectric constant κ 4% high and 24% (8 cases, and 2 with no value); Tauc gap 22% low and 29% (27 cases). Over amorphous materials of all sorts, they were 1% high and 2% for 50 bond lengths, and 1% high and 13% for 53 coordination numbers. Between like materials the Tauc gap did no better than predicting no change. There were too few cases to judge dielectric constant κ. No formation energy or thermal conductivity was compared.", "properties": {"density": {"bar": "met", "least_change_taken_as_resolved": "10%"}, "Young's modulus": {"bar": "missed, with an error in a change of 20%, against a bar of 13% and 44% for predicting no change", "least_change_taken_as_resolved": "22%"}, "refractive index": {"bar": "missed, with an error in a change of 11%, against a bar of 3.5% and 22% for predicting no change", "least_change_taken_as_resolved": "13%"}, "mean bond length": {"bar": "missed, with an error in a change of 2.7% among films, against a bar of 2% and 22% for predicting no change", "least_change_taken_as_resolved": "4%"}, "mean coordination number": {"bar": "missed, with an error in a change of 13% (15% among films), against a bar of 10% and 69% for predicting no change", "least_change_taken_as_resolved": "17%"}}, "failed": {"Tauc gap, between like materials": "an error in a change of 29%, against a bar of 9% and 24% for predicting no change"}}, "atoms_in_the_cell": {"As": 16, "Ge": 11, "Se": 61, "Si": 10}, "density_g_per_cm3": 3.862, "youngs_modulus_gpa": 14.519, "mean_coordination": 2.592, "mean_bond_length_angstrom": 2.369, "formation_energy_ev_per_atom": -0.208, "static_dielectric_constant": 7.741, "refractive_index": 2.409, "tauc_gap_ev": 1.94, "bulk_modulus_gpa": 10.336, "shear_modulus_gpa": 5.735, "electronic_dielectric_constant": 5.646, "hse06_gap_between_levels_at_gamma_ev": 2.071, "failures": [], "structure_from_the_learned_potential": {"cubic_cell_side_angstrom": 14.45, "positions_angstrom": {"As": [[9.329, 5.329, 0.053], [3.156, 11.87, 1.513], [0.559, 5.024, 3.721], [8.425, 11.297, 1.644], [7.71, 13.37, 9.704], [0.977, 14.164, 11.412], [6.315, 11.076, 12.361], [3.412, 2.448, 1.111], [6.911, 13.526, 12.78], [0.081, 3.142, 13.426], [9.506, 3.193, 7.245], [1.725, 5.071, 13.613], [2.424, 13.035, 3.674], [11.639, 12.741, 0.23], [1.598, 11.855, 7.808], [12.337, 8.79, 9.109]], "Ge": [[12.048, 2.768, 4.133], [11.712, 5.005, 12.213], [13.913, 7.353, 6.088], [10.936, 13.729, 3.577], [5.983, 0.329, 1.239], [10.006, 0.062, 7.124], [13.287, 11.951, 10.113], [4.466, 2.379, 3.452], [6.272, 7.285, 4.497], [1.051, 2.618, 3.896], [6.061, 4.3, 10.075]], "Se": [[6.781, 11.155, 9.99], [13.721, 4.168, 11.345], [10.488, 1.491, 2.839], [1.196, 8.793, 6.905], [7.398, 2.349, 10.0], [12.325, 10.723, 11.898], [13.145, 14.292, 10.546], [9.958, 5.114, 10.588], [13.798, 1.5, 5.089], [6.336, 2.163, 14.421], [8.41, 4.22, 1.982], [10.936, 4.231, 5.637], [5.298, 10.986, 2.138], [12.401, 11.015, 8.119], [9.047, 13.392, 11.715], [14.24, 9.936, 0.721], [11.132, 3.778, 14.138], [1.824, 14.278, 7.868], [8.028, 7.99, 12.441], [11.715, 7.371, 12.624], [4.219, 3.504, 8.846], [5.955, 9.367, 5.583], [10.958, 1.71, 8.521], [1.721, 1.911, 12.202], [4.616, 8.259, 10.607], [10.195, 7.148, 1.459], [12.884, 4.501, 2.72], [1.212, 1.588, 1.783], [9.237, 12.504, 8.108], [8.97, 12.359, 3.722], [7.99, 13.494, 0.552], [4.742, 5.643, 5.273], [3.069, 4.812, 1.166], [0.695, 13.104, 13.598], [5.704, 5.04, 12.291], [8.436, 1.41, 6.007], [3.915, 11.42, 8.564], [6.516, 7.444, 2.161], [3.928, 12.139, 5.288], [1.201, 8.686, 11.809], [3.352, 8.276, 0.031], [7.025, 6.26, 9.16], [13.697, 8.366, 3.95], [10.35, 10.7, 0.419], [0.054, 6.457, 0.237], [6.066, 3.882, 4.432], [2.929, 2.127, 5.236], [9.982, 8.931, 9.644], [0.505, 11.757, 4.439], [11.724, 13.533, 5.8], [1.102, 11.335, 10.084], [0.189, 5.116, 6.094], [8.506, 6.64, 4.99], [3.904, 11.355, 12.432], [5.498, 0.241, 7.339], [3.982, 13.824, 0.36], [5.872, 0.449, 3.582], [2.794, 8.863, 3.488], [4.406, 0.132, 10.649], [11.809, 7.52, 7.153], [12.701, 12.758, 2.367]], "Si": [[3.88, 13.677, 8.605], [4.474, 10.286, 4.136], [13.468, 11.56, 13.693], [1.079, 8.374, 14.044], [1.027, 9.556, 4.738], [9.9, 7.31, 11.244], [5.417, 1.587, 9.178], [8.484, 6.368, 2.727], [3.396, 9.123, 12.353], [6.376, 6.955, 11.253]]}}, "structure_relaxed_by_dft": {"cubic_cell_side_angstrom": 14.504, "positions_angstrom": {"As": [[9.303, 5.258, 0.069], [3.172, 11.923, 1.502], [0.577, 5.013, 3.742], [8.466, 11.338, 1.592], [7.752, 13.442, 9.755], [1.023, 14.219, 11.442], [6.316, 11.052, 12.384], [3.409, 2.514, 1.146], [6.946, 13.525, 12.84], [0.034, 3.096, 13.534], [9.549, 3.241, 7.203], [1.675, 5.047, 13.72], [2.38, 13.107, 3.644], [11.722, 12.766, 0.23], [1.565, 11.939, 7.838], [12.44, 8.822, 9.183]], "Ge": [[12.085, 2.764, 4.077], [11.752, 4.999, 12.286], [14.015, 7.361, 6.142], [10.997, 13.772, 3.553], [6.008, 0.39, 1.221], [10.067, 0.054, 7.125], [13.378, 11.994, 10.167], [4.485, 2.445, 3.47], [6.236, 7.364, 4.543], [1.032, 2.604, 3.91], [6.136, 4.321, 10.138]], "Se": [[6.791, 11.205, 10.027], [13.771, 4.148, 11.451], [10.528, 1.469, 2.791], [1.238, 8.828, 6.93], [7.466, 2.354, 10.056], [12.37, 10.79, 11.946], [13.243, 14.346, 10.57], [10.009, 5.123, 10.64], [13.805, 1.447, 5.044], [6.447, 2.072, 14.289], [8.371, 4.187, 2.02], [10.952, 4.253, 5.54], [5.327, 11.046, 2.119], [12.482, 11.057, 8.184], [9.079, 13.433, 11.765], [14.244, 9.929, 0.7], [11.165, 3.76, 14.211], [1.836, 14.368, 7.961], [8.078, 8.046, 12.474], [11.742, 7.364, 12.731], [4.286, 3.513, 8.912], [5.954, 9.469, 5.61], [11.021, 1.758, 8.463], [1.728, 1.902, 12.313], [4.629, 8.285, 10.681], [10.124, 7.115, 1.463], [12.961, 4.51, 2.697], [1.231, 1.609, 1.773], [9.317, 12.586, 8.179], [9.013, 12.426, 3.662], [8.018, 13.559, 0.553], [4.711, 5.725, 5.37], [2.998, 4.873, 1.257], [0.676, 13.182, 13.658], [5.773, 5.076, 12.355], [8.495, 1.408, 6.022], [3.906, 11.496, 8.545], [6.454, 7.429, 2.196], [3.946, 12.311, 5.24], [1.179, 8.751, 11.85], [3.331, 8.291, 0.006], [7.059, 6.307, 9.211], [13.793, 8.344, 3.979], [10.398, 10.736, 0.381], [0.013, 6.491, 0.231], [6.031, 3.967, 4.512], [2.927, 2.051, 5.213], [10.071, 8.954, 9.735], [0.508, 11.77, 4.462], [11.716, 13.457, 5.79], [1.151, 11.409, 10.148], [0.162, 5.098, 6.121], [8.468, 6.674, 5.017], [3.914, 11.409, 12.497], [5.523, 0.263, 7.385], [4.012, 13.91, 0.374], [6.039, 0.61, 3.552], [2.83, 8.974, 3.475], [4.45, 0.131, 10.707], [11.923, 7.524, 7.248], [12.758, 12.725, 2.386]], "Si": [[3.904, 13.753, 8.655], [4.498, 10.408, 4.148], [13.551, 11.587, 13.736], [1.06, 8.395, 14.08], [1.047, 9.578, 4.751], [9.954, 7.317, 11.314], [5.473, 1.59, 9.244], [8.423, 6.346, 2.752], [3.383, 9.179, 12.399], [6.417, 7.006, 11.305]]}}, "run_times": ["melt and quench on a learned NEP in LAMMPS, and an anneal on PET-MAD-S 1.6, 6 runs (98 to 102 atoms): 721 to 1,722 s each on 4 vCPUs (AMD EPYC, Intel Xeon).", "r²SCAN+rVV10 relaxation in VASP, 6 runs (98 to 102 atoms): 366 to 1,539 s each on 16 vCPUs (AMD EPYC, Intel Xeon).", "r²SCAN response to a field in VASP, 4 runs (98 to 102 atoms): 1,099 to 1,955 s each on 16 vCPUs (AMD EPYC, Intel Xeon).", "r²SCAN+rVV10 force constants in VASP, 4 runs (98 to 102 atoms): 401 to 888 s each on 16 vCPUs (AMD EPYC, Intel Xeon).", "r²SCAN+rVV10 elastic constants in VASP, 6 runs (98 to 102 atoms): 977 to 1,272 s each on 16 vCPUs (AMD EPYC, Intel Xeon).", "HSE06 levels in VASP, 4 runs (98 to 102 atoms): 158 to 225 s each on 16 vCPUs (AMD EPYC, Intel Xeon).", "r²SCAN optical spectrum in VASP, 4 runs (98 to 102 atoms): 585 to 1,016 s each on 16 vCPUs (AMD EPYC, Intel Xeon)."]}